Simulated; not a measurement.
{"formula": "Sr2IrPdIn4", "space_group": "Amm2", "property": "plasma frequency and Fermi velocity", "method": {"name": "r²SCAN", "program": "The DFT code and BoltzTraP2 26.3.1", "known_error": "In our tests on 28 metals, its plasma frequencies missed the measured ones by 13% in the median and were mostly too high, most of all in the magnets Fe and FeSn, at 1.7 and 2.6 times the measured."}, "notes": ["BoltzTraP2 interpolated the bands from 460 irreducible k-points. The sums over the Fermi surface are at 300 K, without spin–orbit coupling. The plasma frequency is Drude's, unscreened. All electrons are taken to have one mean free path λ, which isn't calculated. Correlations that make electrons heavier are left out."], "structure": {"cell": {"a": 7.949, "b": 4.485, "c": 10.986}, "sites": [["Sr", "2a", 0, 0, 0], ["Sr", "2b", 0.5, 0, 0.1179], ["Ir", "2a", 0, 0, 0.2779], ["Pd", "2b", 0.5, 0, 0.8403], ["In", "4c", 0.1926, 0, 0.7161], ["In", "4c", 0.3021, 0, 0.4034]], "relaxed_in": "r²SCAN", "starting_structure": "a calculated one from the Open Quantum Materials Database"}, "values": {"plasma_frequency_eV": 3.92, "rms_fermi_velocity_1e5_m_per_s": 5.89, "resistivity_times_mean_free_path_1e-16_ohm_m2": 19.5, "lowest_plasma_frequency_eV": 3.27, "highest_plasma_frequency_eV": 4.35, "resistivity_times_mean_free_path_along_best_axis_1e-16_ohm_m2": 15.9, "resistivity_times_mean_free_path_along_worst_axis_1e-16_ohm_m2": 27.3}, "ground_state": {"method": "r²SCAN", "program": "dft", "energy_above_hull_meV_per_atom": 1, "magnetic_order": "none"}, "notes_on_the_results": {"notes": ["The plasma frequency is 4.35 eV along b, 4.06 along a and 3.27 along c, with a root mean square of 3.92. On their own k-mesh, these sums have 0.42 states per eV and atom at the Fermi level.", "The resistivity times λ is 15.9 × 10⁻¹⁶ Ω m² along b, 18.4 along a and 27.3 along c, with a harmonic mean of 19.5."]}, "run_times": {"this_property": ["r²SCAN single point with band energies (8 atoms, 240 k-points, bands at 88 k-points): 43 s on 4 vCPUs (AMD EPYC).", "r²SCAN single point with band energies, 4 runs (8 atoms, 240 k-points): from 17 s (bands at 201 k-points) to 26 s (bands at 320 k-points) on 16 vCPUs (AMD EPYC), summing to 85 s.", "BoltzTraP2, band interpolation and Boltzmann transport, 3 runs (8 atoms, 5 bands): from 4 s (88 irreducible k-points) to 5 s (460 irreducible k-points) on 4 vCPUs (AMD EPYC), summing to 14 s.", "Together these used 26 vCPU-minutes."]}}